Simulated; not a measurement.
{"formula": "GeRuTe", "space_group": "P2_1/c", "property": "lattice thermal conductivity", "of": {"temperature_K": 600}, "method": {"name": "the phonons' Boltzmann equation with three-phonon, four-phonon and isotope scattering, and wave-like tunnelling between branches, on forces from r²SCAN", "program": "The DFT code, phono3py 4.13 and FourPhonon 1.3, with our own scripts for the force constants", "known_error": "In our test of r²SCAN near 300 K on 44 crystals that are bonded in three dimensions, it lay typically 13% above single crystals' measured values and 50% above polycrystals', and one in ten was off by a factor of 2."}, "notes": ["The crystal is taken as perfectly ordered, and any mixing of its elements on one kind of site, as in a solid solution, would usually lower the conductivity, and greatly if their masses differ widely.", "The conductivity is a mean over directions, for the perfect lattice as it is at 0 K, whether or not that survives to this temperature.", "The force constants were fitted to the forces in 118 randomly displaced supercells, with Born charges found by perturbation theory with r²SCAN.", "The strongest bonds set the cubic forces' share, which says little of a loosely held atom.", "The carriers' medians are weighted by the heat that each mode carries, and that of the free path needn't be the product of the other two. These medians follow whichever modes still carry the heat, so more scattering can raise them.", "Branches are counted from the lowest at each wavevector.", "The phonons' mesh has 729 wavevectors, and a listed mode's share of the heat is that of all its equivalent wavevectors together. The modes nearest Γ also stand for the longer waves that the mesh misses, so their shares, and those of the lowest frequencies, depend on the mesh.", "Tunnelling between branches is in the conductivity, and is left out of the shares of the heat and of the medians.", "Wavevectors q are in the reciprocal axes of the conventional cell.", "The values leave out spin–orbit coupling."], "caution": "The crystal's structure or ground state is in some doubt; see the notes after the results.", "values": {"conductivity_W_per_m_K": 6.7, "conductivity_by_axis_W_per_m_K": {"a": 5.6, "b": 7.7, "c": 6.4}, "principal_conductivities_W_per_m_K": [5.6, 6.9, 7.7], "isotopically_pure_conductivity_W_per_m_K": 7.0, "conductivity_in_100_nm_grains_W_per_m_K": 4.8, "conductivity_by_axis_within_one_100_nm_grain_W_per_m_K": {"a": 4.0, "b": 5.6, "c": 4.6}, "frequency_below_which_heat_is_carried_in_100_nm_grains_cm-1": {"50%": 87, "90%": 165}, "percent_of_heat_by_the_lowest_three_branches_in_100_nm_grains": 55, "lattice_thermal_diffusivity_mm2_per_s": 3.2, "isochoric_heat_capacity_MJ_per_m3_K": 2.1, "heat_carriers": {"median_free_path_nm": 28, "median_speed_km_per_s": 2.7, "median_lifetime_ps": 9.3, "percent_of_heat_capacity_that_carries_half_the_heat": 2.0}, "frequency_below_which_heat_is_carried_cm-1": {"50%": 73, "90%": 152}, "percent_of_heat_by_frequency_cm-1": {"0 to 20": 3, "20 to 40": 18, "40 to 60": 16, "60 to 80": 19, "80 to 100": 15, "100 to 120": 9, "120 to 140": 7, "140 to 160": 4, "160 to 180": 3, "over 180": 5}, "percent_of_heat_by_branch": {"1": 27, "2": 20, "3": 18, "4": 4, "5": 7, "6": 4, "7 to 36": 21}, "modes_that_carry_the_most_heat": [{"branch": 1, "at": "q = (0, 1/9, 0)", "equivalent_wavevectors": 2, "frequency_cm-1": 15, "speed_km_per_s": 2.7, "lifetime_ps": 200, "percent_of_heat": 1.9}, {"branch": 3, "at": "q = (0, 0, 1/9)", "equivalent_wavevectors": 2, "frequency_cm-1": 34, "speed_km_per_s": 5.2, "lifetime_ps": 40, "percent_of_heat": 1.5}, {"branch": 3, "at": "q = (0, 1/9, 0)", "equivalent_wavevectors": 2, "frequency_cm-1": 33, "speed_km_per_s": 5.8, "lifetime_ps": 32, "percent_of_heat": 1.4}, {"branch": 2, "at": "q = (0, 1/9, 1/9)", "equivalent_wavevectors": 4, "frequency_cm-1": 28, "speed_km_per_s": 3.1, "lifetime_ps": 59, "percent_of_heat": 1.3}, {"branch": 3, "at": "q = (1/9, 1/9, 0)", "equivalent_wavevectors": 4, "frequency_cm-1": 46, "speed_km_per_s": 5.3, "lifetime_ps": 20, "percent_of_heat": 1.3}, {"branch": 3, "at": "q = (1/9, 0, 0)", "equivalent_wavevectors": 2, "frequency_cm-1": 36, "speed_km_per_s": 5.3, "lifetime_ps": 30, "percent_of_heat": 1.2}, {"branch": 3, "at": "q = (1/9, 0, −1/9)", "equivalent_wavevectors": 2, "frequency_cm-1": 36, "speed_km_per_s": 5.3, "lifetime_ps": 30, "percent_of_heat": 1.2}, {"branch": 3, "at": "q = (1/9, 1/9, −1/9)", "equivalent_wavevectors": 4, "frequency_cm-1": 46, "speed_km_per_s": 5.2, "lifetime_ps": 18, "percent_of_heat": 1.1}], "heat_capacity_weighted_anharmonic_linewidth_percent_of_frequency": 0.91, "cubic_forces_at_classical_thermal_displacements_percent_of_harmonic": 19, "four_phonon_percent_of_heat_carrying_phonons_scattering": 7, "tunnelling_percent_of_conductivity": 3}, "structure": {"cell": {"a": 6.218, "b": 6.501, "c": 6.538, "beta": 118.25}, "sites": [["Ge", "4e", 0.148, 0.1611, 0.2948], ["Ru", "4e", 0.2465, 0.0013, 0.9922], ["Te", "4e", 0.3361, 0.6213, 0.1601]], "relaxed_in": "r²SCAN", "starting_structure": "a calculated one from the Alexandria database"}, "ground_state": {"method": "r²SCAN", "program": "dft", "energy_above_hull_meV_per_atom": 71, "magnetic_order": "none"}, "notes_on_the_results": {"notes": ["The direction of the lowest principal value lies 9° from a.", "The conductivity would be 8% higher without four-phonon scattering, and 1% lower in the relaxation-time approximation.", "Our own correction for the longest sound waves, which phono3py's mesh samples poorly, gives 9% of the conductivity.", "The grains' walls are taken to scatter every phonon. The conductivity in grains includes 0.23 W/(m K) of tunnelling, which was calculated again with the walls' scattering added to the modes' widths. The values by axis within one grain include tunnelling.", "Tunnelling isn't calculated again for the mean values without four-phonon scattering and with one isotope of each element, but is held at 0.23 W/(m K).", "By the fitted force constants, the lowest optical mode at Γ is 73 cm⁻¹, with 53% of its kinetic energy on Te, 26% on Ge and 21% on Ru; and the lowest mode of the waves that double the cell, at q = (0, 1/2, 0), is 67 cm⁻¹, moving the atoms mostly along a, with 50% of its kinetic energy on Te, 25% on Ge and 25% on Ru. A mode can be low because its atoms are heavy, so these shares needn't show which atom is held most loosely.", "A separate calculation of its harmonic spectrum, by frozen waves, found no imaginary mode at its own wavevectors.", "The remaining notes are on the crystal's structure and ground state.", "In r²SCAN, a gap as narrow as this crystal's is often half the real one, or less."]}, "run_times": {"this_property": ["Drawing of randomly displaced supercells: 2 s on 4 vCPUs (AMD EPYC).", "r²SCAN single point, 104 runs: from 8 s (48 atoms, 2×2×2 k-mesh) to 76 s (60 atoms, 18 k-points) on 16 vCPUs, summing to 47 min.", "r²SCAN single point, 18 runs (36 atoms): from 32 s (2×2×2 k-mesh) to 66 s (9 k-points) on 4 vCPUs (Intel Xeon), summing to 14 min.", "r²SCAN DFPT permittivity and Born charges with their ground state (12 atoms, 180 k-points, further k-points of its own for the field's response): 3.0 min on 16 vCPUs (Intel Xeon).", "phono3py and FourPhonon, phonon Boltzmann transport with three-phonon scattering and randomly sampled four-phonon processes, after a fit of force constants to given forces (12 atoms, 729 three-phonon q-points): 7.3 min on 16 vCPUs (AMD EPYC).", "Together these used 16 vCPU-hours."]}}